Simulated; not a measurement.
{"formula": "Mo2Pd3", "space_group": "I4/mmm", "property": "plasma frequency and Fermi velocity", "method": {"name": "r²SCAN", "program": "The DFT code and BoltzTraP2 26.3.1", "known_error": "In our tests on 28 metals, its plasma frequencies missed the measured ones by 13% in the median and were mostly too high, most of all in the magnets Fe and FeSn, at 1.7 and 2.6 times the measured."}, "notes": ["BoltzTraP2 interpolated the bands from 12213 irreducible k-points. The sums over the Fermi surface are at 300 K, without spin–orbit coupling. The plasma frequency is Drude's, unscreened. All electrons are taken to have one mean free path λ, which isn't calculated. Correlations that make electrons heavier are left out.", "These are the figures of the magnetic order that is given, and can change much with that order."], "caution": "The crystal's structure or ground state is in some doubt; see the notes after the results.", "values": {"plasma_frequency_eV": 4.82, "rms_fermi_velocity_1e5_m_per_s": 3.69, "resistivity_times_mean_free_path_1e-16_ohm_m2": 9.15, "lowest_plasma_frequency_eV": 4.63, "highest_plasma_frequency_eV": 4.91, "resistivity_times_mean_free_path_along_best_axis_1e-16_ohm_m2": 8.72, "resistivity_times_mean_free_path_along_worst_axis_1e-16_ohm_m2": 10.2}, "structure": {"cell": {"a": 2.733, "c": 20.028}, "sites": [["Mo", "4e", 0, 0, 0.3987], ["Pd", "2a", 0, 0, 0], ["Pd", "4e", 0, 0, 0.1978]], "relaxed_in": "r²SCAN", "starting_structure": "a calculated one from the Alexandria database"}, "ground_state": {"method": "r²SCAN", "program": "dft", "energy_above_hull_meV_per_atom": 55, "magnetic_order": "antiferromagnetic", "kind_of_order_is_decided_in_this_method": false}, "notes_on_the_results": {"notes": ["The plasma frequency is 4.91 eV in the ab plane and 4.63 along c, with a root mean square of 4.82. On their own k-mesh, these sums have 0.97 states per eV and atom at the Fermi level.", "The resistivity times λ is 8.72 × 10⁻¹⁶ Ω m² in the ab plane and 10.2 along c, with a harmonic mean of 9.15.", "The remaining notes are on the crystal's structure and ground state.", "The magnetic order is undecided, since the lowest states are too close to rank with confidence. DFT often gives a metal weak moments that the real one lacks, so this one's may not be real."]}, "run_times": {"this_property": ["r²SCAN single point with band energies, 47 runs (10 atoms, 800 k-points, spin-polarised): from 26 s (bands at 489 k-points) to 73 s (bands at 301 k-points) on 16 vCPUs, summing to 32 min.", "BoltzTraP2, band interpolation and Boltzmann transport, 4 runs (10 atoms, 16 bands): from 6 s (96 irreducible k-points) to 23 s (1,629 irreducible k-points) on 4 vCPUs (AMD EPYC), summing to 45 s.", "BoltzTraP2, band interpolation and Boltzmann transport, 2 runs (10 atoms, 16 bands): 1.8 min (4,416 irreducible k-points) and 11 min (12,213 irreducible k-points) on 32 vCPUs.", "Together these used 16 vCPU-hours."]}}